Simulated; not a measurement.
{"material": "Na(110) on NaF(001) (rock salt structure)", "family": "metal films on oxides and halides", "design": {"metal": "Na(110)", "substrate": "NaF(001)"}, "interface": "Na(110) on NaF(001) (rock salt structure)", "metal_structure": "bcc", "model": "A clean film on a clean face, at 0 K. It is strained to a common cell with at least six of its atoms to a layer, and never to a smaller one or a multiple of that, even where the two lattices match, so it usually meets the face at many different sites. The work of adhesion is the work to part them, or twice the metal's surface energy if that is less. The contact angle follows from it by the Young–Dupré equation.", "method": "r²SCAN+rVV10 with PAW at 450 eV, in the DFT code. The learned potential PET-MAD searched for the face's reconstruction and the film's placing, and DFT relaxed the lowest that it found, with the ceramic's lower half held and the film's outer layers rigid. There is no dipole correction. Each material's crystal and surface energy, and an insulator's band edges, were calculated once beforehand, and aren't among this design's timed runs.", "check_against_measurements": {"summary": "The work of adhesion was compared with published wetting, mostly read at second hand (Harding 1970, Ogino 1973, Li 1992, Gladkikh 2015, and others). Nearly all is of liquid drops, whose works were divided by 0.78, the median ratio of the liquids' measured tensions to the calculated surface energies. On 46 pairs, changes were 0.73 J/m² off, against 0.84 for predicting none, but changes of substrate alone were no better than predicting none, and Fe, Co and Ni on silica came out about 1 J/m² too low. So the least change is supported only for a change of metal. A single contact angle, fitted to all pairs, does better, at 0.60. Pairs that reacted in the laboratory were left out, though some are allowed here, such as Ti on MgO. The angle was not scored, and the height and the barrier are unchecked. Three pairs that were found later, on Y₂O₃ and BaTiO₃, were missed by 0.4 to 0.6 J/m², and leave those figures nearly as they are. Only 16 of the listed crystals were compared, so the rest are unchecked, as are films of Sb, Bi and compounds.", "properties": {"work of adhesion": {"bar": "missed, with an error in a change of 0.73 J/m² where at most 0.45 was allowed, and 73% of signs right where 80% were needed", "least_change_taken_as_resolved": "0.8 J/m²"}}, "failed": {"a work of adhesion's change between two substrates": "an error in a change of 0.68 J/m², against a bar of 0.45 and 0.60 for predicting no change"}}, "caution": "Some of these results are doubtful; see the notes after them.", "work_of_adhesion_J_per_m2": 0.17, "work_to_part_J_per_m2": 0.17, "work_to_part_before_sides_relax_J_per_m2": 0.23, "work_to_part_by_PET_MAD_J_per_m2": 0.29, "given_back_as_sides_relax_J_per_m2": {"film": 0.04, "ceramic": 0.03}, "contact_angle_degrees": 111, "metal_surface_energy_J_per_m2": 0.26, "ceramic_surface_energy_mean_of_both_faces_J_per_m2": 0.44, "first_layer_above_highest_ceramic_atom_angstrom": 2.67, "first_layer_to_nearest_ceramic_atom": {"Na–F": {"least_angstrom": 2.53, "mean_angstrom": 2.81, "film_atoms": 10, "film_atoms_near_the_least": 8, "near_means_within_angstrom": 0.35}, "Na–Na": {"least_angstrom": 3.3, "mean_angstrom": 3.38, "film_atoms": 10, "film_atoms_near_the_least": 10, "near_means_within_angstrom": 0.35}}, "in_the_top_angstrom_of_a_cell_of_the_bare_face": "1 F and 1 Na", "area_angstrom2": 125.3, "film_principal_strains": [0.0118, -0.0111], "angle_as_laid_between_film_shortest_in_plane_bond_and_face_shortest_repeat_degrees": 26.6, "k_mesh": [4, 2, 1], "electron_barrier_with_HSE06_edges_eV": 1.88, "ceramic_HSE06_gap_on_its_mesh_eV": 8.73, "barrier_range_over_the_middle_atoms_eV": 0.27, "barrier_definition": "The bulk's HSE06 conduction edge, lined up on the electrostatic potential at the slab's middle atoms, less the slab's r²SCAN+rVV10 Fermi level. The range is the span of those atoms' line-ups. That span is between single sites of a thin, relaxed slab, and isn't the mean's error. In 173 test designs the innermost atoms alone moved the mean by at most about 0.25 eV.", "bulk_HSE06_and_r2SCAN_edges_seconds_on_16_CPUs": 4, "structure_relaxed_by_PET_MAD": {"cell_angstrom": [[3.232, 6.464, 0.0], [-16.16, 6.464, 0.0], [0.0, 0.0, 29.607]], "elements": ["F", "F", "F", "F", "F", "F", "F", "F", "F", "F", "F", "F", "Na", "Na", "Na", "Na", "Na", "Na", "Na", "Na", "Na", "Na", "Na", "Na", "F", "F", "F", "F", "F", "F", "F", "F", "F", "F", "F", "F", "Na", "Na", "Na", "Na", "Na", "Na", "Na", "Na", "Na", "Na", "Na", "Na", "F", "F", "F", "F", "F", "F", "F", "F", "F", "F", "F", "F", "Na", "Na", "Na", "Na", "Na", "Na", "Na", "Na", "Na", "Na", "Na", "Na", "F", "F", "F", "F", "F", "F", "F", "F", "F", "F", "F", "F", "Na", "Na", "Na", "Na", "Na", "Na", "Na", "Na", "Na", "Na", "Na", "Na", "Na", "Na", "Na", "Na", "Na", "Na", "Na", "Na", "Na", "Na", "Na", "Na", "Na", "Na", "Na", "Na", "Na", "Na", "Na", "Na", "Na", "Na", "Na", "Na", "Na", "Na", "Na", "Na", "Na", "Na", "Na", "Na", "Na", "Na", "Na", "Na", "Na", "Na", "Na", "Na"], "positions_angstrom": [[-11.31, 8.077, 5.5], [-11.31, 11.308, 5.5], [-8.078, 8.077, 5.5], [-11.31, 4.845, 5.5], [-4.846, 4.845, 5.5], [-4.846, 8.077, 5.5], [-8.078, 4.845, 5.5], [-1.614, 4.845, 5.5], [-1.614, 8.077, 5.5], [-14.542, 8.077, 5.5], [1.618, 4.845, 5.5], [-1.614, 1.613, 5.5], [-12.927, 6.46, 5.533], [-12.927, 9.692, 5.533], [-9.695, 6.46, 5.533], [-9.695, 9.692, 5.533], [-6.463, 3.228, 5.533], [-6.463, 6.46, 5.533], [-6.463, 9.692, 5.533], [-3.231, 3.228, 5.533], [-3.231, 6.46, 5.533], [-12.927, 12.924, 5.533], [0.001, 3.228, 5.533], [0.001, 6.46, 5.533], [-12.928, 6.464, 7.819], [-12.928, 9.696, 7.819], [-9.696, 6.464, 7.819], [-9.696, 9.696, 7.819], [-6.464, 3.232, 7.819], [-6.464, 6.464, 7.819], [-6.464, 9.696, 7.819], [-3.232, 3.232, 7.819], [-3.232, 6.464, 7.819], [0.0, 0.0, 7.819], [-0.0, 3.232, 7.819], [-0.0, 6.464, 7.819], [-11.312, 8.08, 7.819], [-11.312, 11.312, 7.819], [-8.08, 8.08, 7.819], [-11.312, 4.848, 7.819], [-4.848, 4.848, 7.819], [-4.848, 8.08, 7.819], [-8.08, 4.848, 7.819], [-1.616, 4.848, 7.819], [-1.616, 8.08, 7.819], [-14.544, 8.08, 7.819], [1.616, 4.848, 7.819], [-1.616, 1.616, 7.819], [-11.33, 8.069, 10.194], [-11.314, 11.31, 10.144], [-8.08, 8.058, 10.179], [-11.315, 4.878, 10.186], [-4.85, 4.85, 10.242], [-4.828, 8.07, 10.175], [-8.068, 4.868, 10.184], [-1.631, 4.829, 10.192], [-1.637, 8.096, 10.186], [-14.534, 8.095, 10.187], [1.613, 4.817, 10.188], [-1.623, 1.639, 10.177], [-12.941, 6.464, 10.074], [-12.921, 9.698, 10.071], [-9.703, 6.472, 10.082], [-9.69, 9.694, 10.088], [-6.475, 3.246, 10.082], [-6.459, 6.476, 10.088], [-6.473, 9.704, 10.094], [-3.242, 3.228, 10.088], [-3.223, 6.455, 10.088], [-0.011, 0.001, 10.09], [-0.002, 3.227, 10.08], [0.002, 6.458, 10.094], [-12.973, 6.475, 12.711], [-12.901, 9.69, 12.727], [-9.712, 6.489, 12.707], [-9.713, 9.706, 12.425], [-6.511, 3.255, 12.713], [-6.456, 6.497, 12.686], [-6.451, 9.713, 12.418], [-3.254, 3.223, 12.709], [-3.198, 6.457, 12.691], [0.016, -0.01, 12.424], [-0.006, 3.2, 12.711], [-0.014, 6.451, 12.425], [-11.308, 8.086, 12.422], [-11.312, 11.307, 12.357], [-8.085, 8.137, 12.418], [-11.331, 4.836, 12.429], [-4.857, 4.856, 12.476], [-4.85, 8.103, 12.386], [-8.12, 4.888, 12.402], [-1.583, 4.823, 12.418], [-1.612, 8.071, 12.404], [-14.561, 8.083, 12.408], [1.628, 4.86, 12.433], [-1.624, 1.564, 12.416], [-12.974, 15.949, 15.075], [-11.621, 19.215, 15.644], [-15.554, 19.312, 15.06], [-16.521, 15.973, 15.088], [-19.123, 19.663, 15.075], [-20.106, 16.275, 15.078], [-22.717, 19.501, 15.079], [-21.147, 22.755, 15.648], [-25.37, 22.718, 15.08], [-26.467, 19.314, 15.054], [-11.112, 15.803, 18.146], [-12.607, 12.564, 18.156], [-13.864, 18.221, 18.148], [-15.365, 15.029, 18.286], [-16.324, 20.909, 18.171], [-17.946, 17.688, 18.036], [-20.582, 20.249, 18.241], [-22.07, 17.03, 18.159], [-23.26, 22.786, 18.228], [-24.737, 19.539, 18.156], [-13.266, 15.401, 21.131], [-11.65, 18.632, 21.131], [-15.852, 17.986, 21.131], [-17.468, 14.754, 21.131], [-18.438, 20.572, 21.131], [-20.054, 17.34, 21.131], [-22.639, 19.925, 21.131], [-21.023, 23.157, 21.131], [-25.225, 22.511, 21.131], [-26.841, 19.279, 21.131], [-11.166, 15.724, 24.107], [-12.782, 12.492, 24.107], [-13.751, 18.309, 24.107], [-15.367, 15.077, 24.107], [-16.337, 20.895, 24.107], [-17.953, 17.663, 24.107], [-20.538, 20.248, 24.107], [-22.154, 17.016, 24.107], [-23.124, 22.834, 24.107], [-24.74, 19.602, 24.107]]}, "structure_relaxed_by_DFT": {"cell_angstrom": [[3.232, 6.464, 0.0], [-16.16, 6.464, 0.0], [0.0, 0.0, 29.607]], "elements": ["F", "F", "F", "F", "F", "F", "F", "F", "F", "F", "F", "F", "Na", "Na", "Na", "Na", "Na", "Na", "Na", "Na", "Na", "Na", "Na", "Na", "F", "F", "F", "F", "F", "F", "F", "F", "F", "F", "F", "F", "Na", "Na", "Na", "Na", "Na", "Na", "Na", "Na", "Na", "Na", "Na", "Na", "F", "F", "F", "F", "F", "F", "F", "F", "F", "F", "F", "F", "Na", "Na", "Na", "Na", "Na", "Na", "Na", "Na", "Na", "Na", "Na", "Na", "F", "F", "F", "F", "F", "F", "F", "F", "F", "F", "F", "F", "Na", "Na", "Na", "Na", "Na", "Na", "Na", "Na", "Na", "Na", "Na", "Na", "Na", "Na", "Na", "Na", "Na", "Na", "Na", "Na", "Na", "Na", "Na", "Na", "Na", "Na", "Na", "Na", "Na", "Na", "Na", "Na", "Na", "Na", "Na", "Na", "Na", "Na", "Na", "Na", "Na", "Na", "Na", "Na", "Na", "Na", "Na", "Na", "Na", "Na", "Na", "Na"], "positions_angstrom": [[-11.31, 8.077, 5.5], [-11.31, 11.308, 5.5], [-8.078, 8.077, 5.5], [-11.31, 4.845, 5.5], [-4.846, 4.845, 5.5], [-4.846, 8.077, 5.5], [-8.078, 4.845, 5.5], [-1.614, 4.845, 5.5], [-1.614, 8.077, 5.5], [-14.542, 8.077, 5.5], [1.618, 4.845, 5.5], [-1.614, 1.613, 5.5], [-12.927, 6.46, 5.533], [-12.927, 9.692, 5.533], [-9.695, 6.46, 5.533], [-9.695, 9.692, 5.533], [-6.463, 3.228, 5.533], [-6.463, 6.46, 5.533], [-6.463, 9.692, 5.533], [-3.231, 3.228, 5.533], [-3.231, 6.46, 5.533], [-12.927, 12.924, 5.533], [0.001, 3.228, 5.533], [0.001, 6.46, 5.533], [-12.928, 6.464, 7.819], [-12.928, 9.696, 7.819], [-9.696, 6.464, 7.819], [-9.696, 9.696, 7.819], [-6.464, 3.232, 7.819], [-6.464, 6.464, 7.819], [-6.464, 9.696, 7.819], [-3.232, 3.232, 7.819], [-3.232, 6.464, 7.819], [0.0, 0.0, 7.819], [0.0, 3.232, 7.819], [0.0, 6.464, 7.819], [-11.312, 8.08, 7.819], [-11.312, 11.312, 7.819], [-8.08, 8.08, 7.819], [-11.312, 4.848, 7.819], [-4.848, 4.848, 7.819], [-4.848, 8.08, 7.819], [-8.08, 4.848, 7.819], [-1.616, 4.848, 7.819], [-1.616, 8.08, 7.819], [-14.544, 8.08, 7.819], [1.616, 4.848, 7.819], [-1.616, 1.616, 7.819], [-11.326, 8.07, 10.125], [-11.315, 11.31, 10.084], [-8.08, 8.064, 10.103], [-11.314, 4.873, 10.106], [-4.851, 4.848, 10.149], [-4.834, 8.072, 10.112], [-8.072, 4.866, 10.121], [-1.628, 4.829, 10.122], [-1.632, 8.09, 10.113], [-14.536, 8.09, 10.118], [1.611, 4.821, 10.11], [-1.625, 1.631, 10.103], [-12.937, 6.462, 10.116], [-12.923, 9.696, 10.112], [-9.701, 6.47, 10.122], [-9.692, 9.694, 10.074], [-6.474, 3.242, 10.098], [-6.461, 6.473, 10.124], [-6.47, 9.704, 10.078], [-3.24, 3.227, 10.118], [-3.226, 6.455, 10.121], [-0.009, -0.001, 10.072], [-0.003, 3.224, 10.121], [-0.0, 6.454, 10.081], [-12.963, 6.466, 12.51], [-12.909, 9.694, 12.526], [-9.709, 6.484, 12.526], [-9.71, 9.705, 12.288], [-6.498, 3.25, 12.51], [-6.456, 6.494, 12.502], [-6.466, 9.712, 12.288], [-3.254, 3.213, 12.519], [-3.206, 6.452, 12.486], [0.008, -0.013, 12.282], [-0.006, 3.196, 12.518], [-0.007, 6.445, 12.298], [-11.304, 8.093, 12.405], [-11.316, 11.308, 12.334], [-8.082, 8.136, 12.386], [-11.333, 4.829, 12.397], [-4.861, 4.852, 12.441], [-4.851, 8.111, 12.372], [-8.114, 4.862, 12.396], [-1.588, 4.83, 12.401], [-1.619, 8.063, 12.374], [-14.561, 8.066, 12.386], [1.627, 4.86, 12.401], [-1.628, 1.554, 12.382], [-12.963, 15.922, 15.041], [-11.646, 19.196, 15.617], [-15.582, 19.342, 15.108], [-16.482, 15.987, 15.037], [-19.126, 19.654, 15.047], [-20.052, 16.27, 15.185], [-22.692, 19.487, 15.054], [-21.108, 22.757, 15.642], [-25.412, 22.736, 15.095], [-26.428, 19.309, 15.093], [-11.109, 15.82, 18.112], [-12.583, 12.586, 18.107], [-13.88, 18.182, 18.114], [-15.396, 15.003, 18.238], [-16.303, 20.906, 18.184], [-17.92, 17.698, 17.988], [-20.541, 20.287, 18.21], [-22.018, 17.066, 18.124], [-23.285, 22.774, 18.185], [-24.709, 19.521, 18.125], [-13.262, 15.4, 21.097], [-11.646, 18.632, 21.097], [-15.848, 17.986, 21.097], [-17.464, 14.754, 21.097], [-18.434, 20.571, 21.097], [-20.05, 17.339, 21.097], [-22.635, 19.925, 21.097], [-21.019, 23.157, 21.097], [-25.221, 22.511, 21.097], [-26.837, 19.279, 21.097], [-11.162, 15.724, 24.074], [-12.778, 12.492, 24.074], [-13.747, 18.309, 24.074], [-15.363, 15.077, 24.074], [-16.333, 20.895, 24.074], [-17.949, 17.663, 24.074], [-20.534, 20.248, 24.074], [-22.15, 17.016, 24.074], [-23.12, 22.834, 24.074], [-24.736, 19.602, 24.074]]}, "notes_on_the_results": {"warnings": ["The first layer's atoms have moved sideways against one another by 0.9 Å in rms, so that layer has turned or rearranged under the rest of the film, and the results are for that structure. In PET-MAD this placing takes 0.29 J/m² to part, against a median of 0.29 for all 16."]}, "run_times": ["search of a film's placings with PET-MAD (136 atoms): 82 s on 16 vCPUs (AMD EPYC).", "r²SCAN+rVV10 relaxation of a slab, 5 runs (40 to 136 atoms): 16 to 504 s each on 16 vCPUs (AMD EPYC).", "r²SCAN+rVV10 levels of a slab (136 atoms): 186 s on 16 vCPUs (Intel Xeon)."]}